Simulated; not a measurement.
{"formula": "Ba2SrB2S6", "space_group": "C2/m", "property": "spin–orbit splittings at the band edges", "method": {"name": "r²SCAN with spin–orbit coupling", "program": "dft", "known_error": "In our tests on 11 semiconductors with no atom heavier than tellurium, r²SCAN's split-off energies were typically 5% under the measured ones (in Carrier and Wei, arXiv:cond-mat/0403409), while its gaps are usually too narrow, and its spin splittings have had only one test against measurement (Sakano et al., arXiv:1205.3005)."}, "notes": ["The bands, and so the gap, were made self-consistent with spin–orbit coupling, with no atom moved.", "The crystal has an inversion, which with time reversal keeps every level twofold, so no band's spins are split.", "Coordinates of k are in the reciprocal axes of the conventional cell.", "The remaining notes are on the crystal's structure and ground state.", "The gap in r²SCAN+rVV10 is typically 20 to 30% too narrow, by our tests."], "values": {"r²SCAN_gap_without_the_coupling_eV": 2.48, "r²SCAN_gap_with_the_coupling_eV": 2.48, "valence_top_at": "near k = (0.13, 0, −0.28)", "conduction_bottom_at": "Γ", "valence_spin_splitting_meV": 0, "valence_spin_splitting_coefficient_α_eV_Å": 0, "conduction_spin_splitting_meV": 0, "conduction_spin_splitting_coefficient_α_eV_Å": 0}, "structure": {"cell": {"a": 11.586, "b": 6.607, "c": 8.143, "beta": 118.77}, "sites": [["Ba", "4i", 0.2062, 0, 0.703], ["Sr", "2a", 0, 0, 0], ["B", "4i", 0.4599, 0, 0.2601], ["S", "4i", 0.2818, 0, 0.1521], ["S", "8j", 0.0513, 0.2636, 0.3135]], "relaxed_in": "r²SCAN+rVV10", "starting_structure": "a calculated one from the Alexandria database"}, "ground_state": {"method": "r²SCAN+rVV10", "program": "dft", "energy_above_hull_meV_per_atom": 43, "magnetic_order": "none"}, "notes_on_the_results": {"notes": ["Without the coupling, neither edge is a threefold level that lies clear of the other bands, so no split-off energy is given."]}, "run_times": {"this_property": ["r²SCAN single point, 2 runs (11 atoms): 7 s (36 k-points) and 18 s (144 k-points) on 4 vCPUs (AMD EPYC).", "r²SCAN single point with band energies (11 atoms, 36 k-points, bands at 86 k-points): 7 s on 16 vCPUs (AMD EPYC).", "r²SCAN single point with band energies, 2 runs (11 atoms, 36 k-points): 13 s (bands at 24 k-points) and 14 s (bands at 30 k-points) on 4 vCPUs (AMD EPYC).", "r²SCAN+SOC single point with band energies (11 atoms, 36 k-points, with a search for the band edges over many further k-points): 15 s on 16 vCPUs (AMD EPYC).", "Together these used 9.3 vCPU-minutes."]}}